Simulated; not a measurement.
{"material": "Ir(111) on TaN-ended Ta₂N(−12−11) (ε-Fe₂N structure)", "family": "metal films on ceramics with which they would react", "design": {"metal": "Ir(111)", "substrate": "Ta2N(-12-11):TaN"}, "interface": "Ir(111) on TaN-ended Ta₂N(−12−11) (ε-Fe₂N structure)", "metal_structure": "fcc", "model": "A clean film on a clean face, at 0 K. It is strained to a common cell with at least six of its atoms to a layer, and never to a smaller one or a multiple of that, even where the two lattices match, so it usually meets the face at many different sites. The work of adhesion is the work to part them, or twice the metal's surface energy if that is less. The contact angle follows from it by the Young–Dupré equation.", "method": "r²SCAN+rVV10 with PAW at 450 eV, in the DFT code. The learned potential PET-MAD searched for the face's reconstruction and the film's placing, and DFT relaxed the lowest that it found, with the ceramic's lower half held and the film's outer layers rigid. There is no dipole correction. Each material's crystal and surface energy, and an insulator's band edges, were calculated once beforehand, and aren't among this design's timed runs.", "check_against_measurements": {"summary": "This method failed its check. On 45 pairs that would react, changes in the work of adhesion were 1.3 J/m² from those of liquid drops, mostly read at second hand, where 0.45 was allowed and predicting none gives 0.94. Under half of the large changes had the right sign. The drops' works were divided by 0.78, for temperature. A real drop lies on the products of its reaction, while this film lies on the unreacted crystal. The angle was not scored, and the height and any barrier are unchecked.", "properties": {}}, "warnings": ["This face's ending names its highest atoms, or an ionic crystal's highest cation, which needn't make up its whole outer plane."], "work_of_adhesion_J_per_m2": 5.22, "work_to_part_J_per_m2": 5.22, "work_to_part_before_sides_relax_J_per_m2": 6.85, "work_to_part_by_PET_MAD_J_per_m2": 4.66, "given_back_as_sides_relax_J_per_m2": {"film": 0.52, "ceramic": 1.1}, "contact_angle_degrees": 37, "metal_surface_energy_J_per_m2": 2.91, "ceramic_surface_energy_mean_of_both_faces_J_per_m2": 2.78, "first_layer_above_highest_ceramic_atom_angstrom": 2.19, "first_layer_to_nearest_ceramic_atom": {"Ir–Ta": {"least_angstrom": 2.51, "mean_angstrom": 2.62, "film_atoms": 8, "film_atoms_near_the_least": 8, "near_means_within_angstrom": 0.35}, "Ir–N": {"least_angstrom": 3.07, "mean_angstrom": 3.36, "film_atoms": 8, "film_atoms_near_the_least": 5, "near_means_within_angstrom": 0.35}}, "in_the_top_angstrom_of_a_cell_of_the_bare_face": "2 N and 6 Ta", "area_angstrom2": 51.1, "film_principal_strains": [0.0298, -0.0265], "angle_as_laid_between_film_shortest_in_plane_bond_and_face_shortest_repeat_degrees": 19.3, "k_mesh": [4, 4, 1], "crystals": ["Ta₂N is indexed in P-31m, with a = 5.279 Å, c = 4.921 Å, as DFT relaxed it. It started from the Materials Project's entry mp-1079438, which PET-MAD relaxed first."], "structure_relaxed_by_PET_MAD": {"cell_angstrom": [[-1.424, 7.075, 0.0], [-7.217, 0.0, 0.0], [0.0, 0.0, 28.113]], "elements": ["Ta", "Ta", "Ta", "N", "N", "Ta", "Ta", "Ta", "N", "Ta", "Ta", "Ta", "N", "N", "Ta", "Ta", "Ta", "N", "Ta", "Ta", "Ta", "N", "N", "Ta", "Ta", "Ta", "N", "Ta", "Ta", "Ta", "N", "N", "Ta", "Ta", "Ta", "N", "Ir", "Ir", "Ir", "Ir", "Ir", "Ir", "Ir", "Ir", "Ir", "Ir", "Ir", "Ir", "Ir", "Ir", "Ir", "Ir", "Ir", "Ir", "Ir", "Ir", "Ir", "Ir", "Ir", "Ir", "Ir", "Ir", "Ir", "Ir", "Ir", "Ir", "Ir", "Ir"], "positions_angstrom": [[-6.806, 5.611, 13.702], [-1.49, 3.182, 13.658], [-3.419, 0.817, 13.614], [-1.637, 5.25, 13.308], [-5.464, 0.592, 13.281], [-5.692, 2.704, 13.478], [-3.767, 5.028, 13.518], [-0.365, 0.324, 13.474], [-1.881, 1.546, 12.336], [-3.403, 2.789, 11.335], [-1.479, 5.114, 11.252], [-5.303, 0.442, 11.233], [-5.537, 2.583, 11.2], [-3.613, 4.92, 11.2], [-3.773, 7.045, 10.988], [-7.655, 2.315, 10.99], [-5.716, 4.69, 11.012], [-7.196, 5.888, 9.944], [-0.046, 0.038, 8.975], [-5.332, 2.397, 8.974], [-3.403, 4.754, 8.974], [-3.608, 6.893, 8.788], [-7.47, 2.177, 8.788], [-7.63, 4.303, 8.619], [-5.725, 6.631, 8.619], [-2.381, 1.95, 8.574], [-3.9, 3.191, 7.622], [-5.412, 4.431, 6.736], [-3.42, 6.739, 6.606], [-7.279, 2.023, 6.606], [-7.477, 4.166, 6.297], [-5.561, 6.509, 6.298], [-4.422, 1.505, 6.499], [-2.348, 4.039, 6.504], [-7.742, 6.339, 6.347], [-0.527, 0.43, 5.5], [-4.038, 0.087, 16.025], [-6.212, 1.89, 15.981], [-1.549, 1.035, 15.716], [-5.752, 4.46, 15.716], [-8.315, 3.685, 16.108], [-3.659, 2.789, 15.513], [-8.041, 6.337, 16.039], [-3.304, 5.452, 16.044], [-2.502, -0.155, 18.218], [-4.637, 1.59, 18.158], [-7.191, 0.706, 18.244], [-4.268, 4.237, 18.206], [-6.757, 3.336, 18.222], [-2.117, 2.474, 18.208], [-6.444, 5.989, 18.24], [-8.973, 5.129, 18.246], [-0.938, -0.499, 20.399], [-3.098, 1.269, 20.399], [-5.626, 0.385, 20.399], [-2.73, 3.922, 20.399], [-5.259, 3.038, 20.399], [-7.787, 2.154, 20.399], [-4.891, 5.691, 20.399], [-7.419, 4.807, 20.399], [-4.064, 0.09, 22.612], [-6.224, 1.859, 22.612], [-1.536, 0.975, 22.612], [-5.856, 4.512, 22.612], [-8.384, 3.628, 22.612], [-3.696, 2.743, 22.612], [-8.016, 6.281, 22.612], [-3.328, 5.396, 22.612]]}, "structure_relaxed_by_DFT": {"cell_angstrom": [[-1.424, 7.075, 0.0], [-7.217, 0.0, 0.0], [0.0, 0.0, 28.113]], "elements": ["Ta", "Ta", "Ta", "N", "N", "Ta", "Ta", "Ta", "N", "Ta", "Ta", "Ta", "N", "N", "Ta", "Ta", "Ta", "N", "Ta", "Ta", "Ta", "N", "N", "Ta", "Ta", "Ta", "N", "Ta", "Ta", "Ta", "N", "N", "Ta", "Ta", "Ta", "N", "Ir", "Ir", "Ir", "Ir", "Ir", "Ir", "Ir", "Ir", "Ir", "Ir", "Ir", "Ir", "Ir", "Ir", "Ir", "Ir", "Ir", "Ir", "Ir", "Ir", "Ir", "Ir", "Ir", "Ir", "Ir", "Ir", "Ir", "Ir", "Ir", "Ir", "Ir", "Ir"], "positions_angstrom": [[-6.783, 5.547, 13.66], [-1.53, 3.173, 13.63], [-3.43, 0.839, 13.606], [-1.621, 5.251, 13.263], [-5.478, 0.536, 13.251], [-5.659, 2.682, 13.43], [-3.76, 4.983, 13.453], [-0.365, 0.297, 13.535], [-1.872, 1.525, 12.314], [-3.409, 2.784, 11.299], [-1.464, 5.099, 11.227], [-5.299, 0.422, 11.219], [-5.546, 2.573, 11.185], [-3.619, 4.919, 11.187], [-3.795, 7.048, 10.978], [-7.67, 2.329, 10.977], [-5.724, 4.685, 10.995], [-7.193, 5.884, 9.931], [-0.046, 0.038, 8.975], [-5.332, 2.397, 8.974], [-3.403, 4.754, 8.974], [-3.608, 6.893, 8.788], [-7.47, 2.177, 8.788], [-7.63, 4.303, 8.619], [-5.725, 6.631, 8.619], [-2.381, 1.95, 8.574], [-3.9, 3.191, 7.622], [-5.412, 4.431, 6.736], [-3.42, 6.739, 6.606], [-7.279, 2.023, 6.606], [-7.477, 4.166, 6.297], [-5.561, 6.509, 6.298], [-4.422, 1.505, 6.499], [-2.348, 4.039, 6.504], [-7.742, 6.339, 6.347], [-0.527, 0.43, 5.5], [-4.016, 0.128, 15.986], [-6.19, 1.934, 15.932], [-1.514, 1.079, 15.74], [-5.706, 4.503, 15.705], [-8.276, 3.751, 16.028], [-3.634, 2.822, 15.497], [-7.996, 6.393, 15.984], [-3.261, 5.496, 15.97], [-2.465, -0.12, 18.158], [-4.612, 1.632, 18.119], [-7.156, 0.75, 18.17], [-4.229, 4.29, 18.142], [-6.733, 3.385, 18.161], [-2.077, 2.525, 18.144], [-6.41, 6.03, 18.176], [-8.941, 5.178, 18.182], [-0.908, -0.458, 20.341], [-3.068, 1.311, 20.341], [-5.596, 0.427, 20.341], [-2.7, 3.964, 20.341], [-5.228, 3.08, 20.341], [-7.756, 2.196, 20.341], [-4.86, 5.733, 20.341], [-7.389, 4.849, 20.341], [-4.033, 0.132, 22.554], [-6.194, 1.901, 22.554], [-1.505, 1.016, 22.554], [-5.826, 4.554, 22.554], [-8.354, 3.669, 22.554], [-3.666, 2.785, 22.554], [-7.986, 6.322, 22.554], [-3.298, 5.438, 22.554]]}, "notes_on_the_results": {"warnings": ["By PET-MAD's energies of known phases, these two would react, by 0.43 eV an atom. This is their contact before any new phase has grown."]}, "run_times": ["search of a film's placings with PET-MAD (68 atoms): 66 s on 16 vCPUs (AMD EPYC).", "r²SCAN+rVV10 relaxation of a slab, 5 runs (32 to 68 atoms): 33 to 432 s each on 16 vCPUs (Intel Xeon)."]}